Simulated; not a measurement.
{"formula": "ZnSb2Te", "space_group": "R3m", "property": "electronic permittivity and Born charges", "method": {"name": "HSE06 perturbation theory, with the ions held, on the structure from r²SCAN+rVV10", "program": "dft", "known_error": "In our tests of HSE06 on 19 crystals without moments, the electronic permittivity was typically 2% from the measured one, and at worst 35% too low."}, "notes": ["The indices and the reflectance, at normal incidence, hold well below the gap and above the vibrations, and the polarisability is by Clausius and Mossotti's relation. A single permittivity is a mean over directions, and the single index and the reflectance follow from the mean electronic permittivity. The principal indices are listed lowest first, and the birefringence is their spread.", "Tensors have x along a and y in the plane of a and b, and a Born tensor is that of the atom at its site's listed position, with a row for each direction of the field. An element's sites are numbered in the structure's order.", "The structure's stability wasn't tested in HSE06.", "The remaining notes are on the crystal's structure and ground state.", "Without spin–orbit coupling, a narrow gap in r²SCAN+rVV10 of a compound of Sb, Te, Hg or Tl can be too wide as well as too narrow."], "caution": "Some of these results are doubtful; see the notes after them.", "structure": {"cell": {"a": 4.241, "c": 23.973}, "sites": [["Zn", "3a", 0, 0, 0], ["Sb", "3a", 0, 0, 0.1126], ["Sb", "3a", 0, 0, 0.8432], ["Te", "3a", 0, 0, 0.6296]], "relaxed_in": "r²SCAN+rVV10", "starting_structure": "a calculated one from the Alexandria database"}, "values": {"electronic_permittivity": 13.9, "refractive_index": 3.72, "principal_refractive_indices": [3.715, 3.715, 3.743], "birefringence": 0.028, "reflectance_below_the_gap": 0.333, "electronic_polarisability_Å3_per_formula_unit": 24.1, "electronic_permittivity_tensor": [[13.8, 0, 0], [0, 13.8, 0], [0, 0, 14.0]], "born_charges_e": [{"site": "Zn", "mean": 1.95, "tensor": [[1.74, 0, 0], [0, 1.74, 0], [0, 0, 2.39]]}, {"site": "Sb1", "mean": -0.31, "tensor": [[-0.33, 0, 0], [0, -0.33, 0], [0, 0, -0.28]]}, {"site": "Sb2", "mean": 1.15, "tensor": [[1.27, 0, 0], [0, 1.27, 0], [0, 0, 0.91]]}, {"site": "Te", "mean": -2.79, "tensor": [[-2.68, 0, 0], [0, -2.68, 0], [0, 0, -3.01]]}]}, "ground_state": {"method": "r²SCAN+rVV10", "program": "dft", "energy_above_hull_meV_per_atom": 89, "magnetic_order": "none"}, "notes_on_the_results": {"notes": ["The field's first k-mesh was too coarse, so HSE06's response is from a finer one.", "Where the gap without exact exchange is narrow or closed, as it is here, HSE06's electronic permittivity can be far off.", "Spin–orbit coupling closes the gap in r²SCAN+rVV10, so these values, which leave it out, may be far off."]}, "run_times": {"this_property": ["HSE06 single point (4 atoms, 64 k-points): 7 s on 16 vCPUs (AMD EPYC).", "HSE06 DFPT permittivity and Born charges with their ground state (4 atoms, 64 k-points): 6.5 min on 16 vCPUs (Intel Xeon).", "HSE06 DFPT permittivity and Born charges with their ground state (4 atoms, 256 k-points, 864-point non-uniform k-mesh for the field's response in a reduced basis, 3×3×3 k-mesh for the exact exchange in that response): 31 min on 32 vCPUs (Intel Xeon).", "Together these used 18 vCPU-hours."]}}